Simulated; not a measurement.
{"material": "amorphous La₀.₅Tb₀.₅O₁.₀₉N₀.₂₇ on Si", "family": "amorphous insulators on silicon, germanium and other cubic channels", "design": {"channel": "Si", "host": "Tb", "guest": "La", "share": 0.5, "nitrogen": 0.2}, "what": "one periodic stack of amorphous La₀.₅Tb₀.₅O₁.₀₉N₀.₂₇ and Si(001), with two interfaces", "formula": "La23Tb23N16O61Si88", "method": "A stack is periodic, with two abrupt interfaces on Si(001), and has no native oxide, interlayer, hydrogen or fixed charge. The insulator has just enough extra anions to take the electrons of the faces' cut bonds. The insulator was melted and quenched between the faces by the learned potential PET-MAD, with every mass set to 25 u, under restraints that keep the channel whole, its back bonds free of anions, the anions apart and the film unpolarised. Then r²SCAN relaxed it for up to about eight steps at one k-point, with the channel's inner planes held, and lined up the two sides by the potentials at their atoms. The insulator's edges are medians over 6 cells of the glass alone, which PET-MAD quenched and r²SCAN relaxed. They are from PBE0 with 1/ε∞ of exact exchange, in one snapshot of PET-MAD's zero-point and 300 K vibrations. The channel's edges are HSE06's at r²SCAN's lattice, with the valence edge raised as spin–orbit coupling raises r²SCAN's. The code is our DFT code, but for the channel's lattice and spin–orbit shift and the glass's ε∞, which are VASP's.", "check_against_measurements": {"summary": "This method failed its check, against internal photoemission from one group on 12 channels and photoemission from seven groups on silicon. Between channels, a change in the insulator's conduction edge over the channel's valence edge was 0.68 eV off (root mean square), where 0.5 was allowed and predicting no change gives 0.70. A change of insulator was 0.69 eV off for electrons, against 0.64, and 0.87 for holes, against 0.92. Without silica, both were about twice as far off as predicting no change. Against internal photoemission, the conduction edges of insulators other than silica lay 0.5 eV too low on silicon, on average, and 0.5 eV too high on germanium. Barriers for holes were 0.7 eV too high on average, and Al₂O₃'s and HfO₂'s on silicon 0.9 to 2.3 eV too high. Nine of the alloy channels weren't compared, SiGe among them. The channel's gap, which the barrier for electrons subtracts, is unchecked, as are the density, the permittivity and the bonds.", "properties": {}}, "known_limit": "Where our DFT code holds a lanthanide's 4f shell in the core, it uses pslibrary's PAW files with an added f projector. That projector was set by agreement with VASP, so a repeat in VASP isn't wholly independent.", "caveats": ["The potential feels no long-range field, and it sets where the ions near the interface end up, and so the interface's dipole. Melting eight pairs again in r²SCAN moved their mean barriers by up to 0.7 eV, and the standard errors leave that out.", "A stack has a gap if r²SCAN gives it over 0.3 eV at its one k-point. The others are averaged in, and the mean is unsound if they are the majority.", "The learned potential treated Tb as Y. DFT has Tb with its 4f shell in the core, so the edges leave out any 4f levels.", "By our own rule, a cell is partly crystallised if its cations' strongest Bragg peak is over half a perfect crystal's. Glassy ones have 0.15 to 0.4 of it, and some lie between.", "The hybrid's gaps of these glasses can miss those of real films by about 2 eV either way. Silica's is 9.9 eV against a measured 8.9 (Afanas'ev and Stesmans, 2000)."], "against_photoemission": "This very pair wasn't compared. In the check's AlLaO₃ on Si, the insulator's conduction edge over the channel's valence edge is within 0.1 eV of one group's measured value, and the barrier for holes is 0.36 eV above what follows from that group's gap of the insulator. In the check's LaLuO₃ on Si, the insulator's conduction edge over the channel's valence edge is 0.12 eV below one group's measured value, and the barrier for holes is 0.21 eV above what follows from that group's gap of the insulator. In the check's LaScO₃ on Si, the insulator's conduction edge over the channel's valence edge is 0.18 eV below one group's measured value, and the barrier for holes is within 0.1 eV of what follows from that group's gap of the insulator. Nitrogen moves the valence edge, and this design may miss by another amount.", "this_stack": {"electron_barrier_ev": 0.98, "hole_barrier_ev": 1.321, "r2scan_gap_at_one_k_point_ev": 1.048}, "mean_of_all_stacks": {"electron_barrier_ev": 1.072, "hole_barrier_ev": 1.227, "percent_with_a_gap": 80.0}, "partly_crystallised": false, "strongest_bragg_peak_of_the_cations": 0.278, "mean_atom_of_the_channel_faces": {"bonds_to_insulator_anions": 2.0, "bonds_to_insulator_cations": 0.0, "bonds_along_the_face": 0.0, "share_with_under_four_bonds": 0.0}, "largest_force_left_ev_angstrom": 0.031, "quench_ps": 13.8, "structure_from_learned_potential": {"lattice_angstrom": [[10.88, 0.0, 0.0], [0.0, 10.88, 0.0], [0.0, 0.0, 33.584]], "sites_fractional": [["Si", 0.0214, 0.026, 0.4045], ["Si", 0.2326, 0.2273, 0.4086], ["Si", 0.9832, 0.4722, 0.4112], ["Si", 0.2667, 0.7671, 0.4005], ["Si", 0.4768, 0.9759, 0.4006], ["Si", 0.7702, 0.2706, 0.404], ["Si", 0.5274, 0.5153, 0.4073], ["Si", 0.7434, 0.7262, 0.4102], ["Si", 0.1261, 0.3716, 0.3677], ["Si", 0.3716, 0.1263, 0.3642], ["Si", 0.122, 0.8778, 0.3635], ["Si", 0.3786, 0.6178, 0.3657], ["Si", 0.6265, 0.375, 0.3647], ["Si", 0.8773, 0.1277, 0.3638], ["Si", 0.6334, 0.8696, 0.3662], ["Si", 0.8826, 0.6203, 0.3683], ["Si", 0.0023, 0.2532, 0.3241], ["Si", 0.2496, 0.0004, 0.3232], ["Si", 0.9988, 0.7477, 0.325], ["Si", 0.2479, 0.4972, 0.3255], ["Si", 0.5001, 0.2497, 0.3246], ["Si", 0.7506, 0.0004, 0.3247], ["Si", 0.5022, 0.7483, 0.3249], ["Si", 0.7527, 0.5027, 0.3249], ["Si", 0.125, 0.125, 0.2835], ["Si", 0.375, 0.375, 0.2835], ["Si", 0.125, 0.625, 0.2835], ["Si", 0.375, 0.875, 0.2835], ["Si", 0.625, 0.125, 0.2835], ["Si", 0.875, 0.375, 0.2835], ["Si", 0.625, 0.625, 0.2835], ["Si", 0.875, 0.875, 0.2835], ["Si", 0.0, 0.0, 0.243], ["Si", 0.25, 0.25, 0.243], ["Si", 0.0, 0.5, 0.243], ["Si", 0.25, 0.75, 0.243], ["Si", 0.5, 0.0, 0.243], ["Si", 0.75, 0.25, 0.243], ["Si", 0.5, 0.5, 0.243], ["Si", 0.75, 0.75, 0.243], ["Si", 0.125, 0.375, 0.2025], ["Si", 0.375, 0.125, 0.2025], ["Si", 0.125, 0.875, 0.2025], ["Si", 0.375, 0.625, 0.2025], ["Si", 0.625, 0.375, 0.2025], ["Si", 0.875, 0.125, 0.2025], ["Si", 0.625, 0.875, 0.2025], ["Si", 0.875, 0.625, 0.2025], ["Si", 0.0, 0.25, 0.162], ["Si", 0.25, 0.0, 0.162], ["Si", 0.0, 0.75, 0.162], ["Si", 0.25, 0.5, 0.162], ["Si", 0.5, 0.25, 0.162], ["Si", 0.75, 0.0, 0.162], ["Si", 0.5, 0.75, 0.162], ["Si", 0.75, 0.5, 0.162], ["Si", 0.125, 0.125, 0.1215], ["Si", 0.375, 0.375, 0.1215], ["Si", 0.125, 0.625, 0.1215], ["Si", 0.375, 0.875, 0.1215], ["Si", 0.625, 0.125, 0.1215], ["Si", 0.875, 0.375, 0.1215], ["Si", 0.625, 0.625, 0.1215], ["Si", 0.875, 0.875, 0.1215], ["Si", 0.0018, 0.9976, 0.0794], ["Si", 0.2483, 0.2519, 0.0799], ["Si", 0.0018, 0.4988, 0.0806], ["Si", 0.2464, 0.7563, 0.0804], ["Si", 0.4982, 0.9989, 0.0809], ["Si", 0.7493, 0.2516, 0.0811], ["Si", 0.4951, 0.5058, 0.0804], ["Si", 0.7486, 0.7511, 0.0801], ["Si", 0.1269, 0.3772, 0.0375], ["Si", 0.3728, 0.1243, 0.0402], ["Si", 0.1285, 0.8799, 0.0358], ["Si", 0.3714, 0.6353, 0.0398], ["Si", 0.6286, 0.3869, 0.0416], ["Si", 0.8708, 0.1201, 0.0406], ["Si", 0.6142, 0.8675, 0.0393], ["Si", 0.8806, 0.6291, 0.0408], ["Si", 0.9726, 0.2668, 0.0017], ["Si", 0.2758, 0.9869, 0.9938], ["Si", 0.0178, 0.7328, 0.9976], ["Si", 0.2327, 0.5331, 0.9984], ["Si", 0.5203, 0.2393, 0.0059], ["Si", 0.718, 0.0155, 0.0025], ["Si", 0.4744, 0.7647, 0.9927], ["Si", 0.7771, 0.4884, 0.0004], ["N", 0.6771, 0.0482, 0.8081], ["Tb", 0.7739, 0.2799, 0.5048], ["La", 0.2605, 0.3957, 0.7428], ["La", 0.6663, 0.5256, 0.8357], ["O", 0.7452, 0.9655, 0.9572], ["O", 0.39, 0.5132, 0.5927], ["O", 0.2212, 0.3477, 0.8147], ["O", 0.6513, 0.3585, 0.8974], ["Tb", 0.6794, 0.8724, 0.8416], ["La", 0.8706, 0.3618, 0.9169], ["O", 0.0463, 0.6749, 0.5338], ["O", 0.414, 0.8868, 0.7414], ["O", 0.752, 0.2842, 0.5792], ["O", 0.5181, 0.946, 0.8891], ["Tb", 0.418, 0.2311, 0.6653], ["Tb", 0.0736, 0.4726, 0.8383], ["N", 0.8683, 0.371, 0.987], ["O", 0.6334, 0.6208, 0.4154], ["Tb", 0.4052, 0.3434, 0.8455], ["O", 0.943, 0.9627, 0.4408], ["La", 0.9536, 0.0148, 0.9257], ["N", 0.3674, 0.0787, 0.5151], ["La", 0.8507, 0.0121, 0.7642], ["O", 0.0759, 0.944, 0.7862], ["O", 0.4495, 0.52, 0.8778], ["O", 0.8026, 0.4761, 0.506], ["Tb", 0.2476, 0.3566, 0.5862], ["O", 0.842, 0.4134, 0.7014], ["O", 0.6666, 0.6961, 0.8806], ["O", 0.0405, 0.5225, 0.453], ["O", 0.1415, 0.9319, 0.4964], ["O", 0.7808, 0.0716, 0.6173], ["O", 0.4278, 0.2597, 0.7306], ["Tb", 0.3314, 0.8932, 0.4857], ["O", 0.8983, 0.9721, 0.696], ["Tb", 0.2275, 0.6486, 0.5635], ["O", 0.8398, 0.8196, 0.8007], ["Tb", 0.4932, 0.7516, 0.5766], ["La", 0.5827, 0.4168, 0.5781], ["O", 0.2803, 0.8149, 0.8644], ["La", 0.9572, 0.2019, 0.5872], ["O", 0.373, 0.8706, 0.4145], ["Tb", 0.4709, 0.203, 0.4753], ["O", 0.0944, 0.0234, 0.8707], ["O", 0.0609, 0.4859, 0.7432], ["O", 0.1059, 0.2101, 0.7438], ["La", 0.2254, 0.2853, 0.9387], ["N", 0.6911, 0.5855, 0.7677], ["La", 0.4098, 0.5558, 0.6602], ["O", 0.4245, 0.5535, 0.7332], ["N", 0.1254, 0.1234, 0.4229], ["O", 0.8074, 0.163, 0.8958], ["La", 0.5941, 0.1352, 0.9164], ["O", 0.3737, 0.2075, 0.8924], ["O", 0.5867, 0.0674, 0.6839], ["La", 0.7381, 0.982, 0.4585], ["La", 0.093, 0.0822, 0.6906], ["La", 0.1508, 0.151, 0.4963], ["N", 0.2145, 0.4628, 0.5286], ["La", 0.8993, 0.6301, 0.7675], ["O", 0.3074, 0.4774, 0.9604], ["Tb", 0.3395, 0.0574, 0.5799], ["O", 0.4406, 0.2241, 0.597], ["O", 0.8726, 0.3702, 0.4218], ["N", 0.8791, 0.4356, 0.8175], ["O", 0.9794, 0.2237, 0.66], ["O", 0.9446, 0.7902, 0.9598], ["La", 0.4167, 0.8981, 0.6684], ["La", 0.6134, 0.4021, 0.7392], ["La", 0.7191, 0.917, 0.657], ["N", 0.2634, 0.3888, 0.6669], ["O", 0.7614, 0.2153, 0.7411], ["Tb", 0.6659, 0.5995, 0.4893], ["O", 0.082, 0.3906, 0.8975], ["Tb", 0.5293, 0.4828, 0.9374], ["O", 0.5681, 0.378, 0.6604], ["O", 0.0585, 0.6652, 0.8203], ["O", 0.5757, 0.2919, 0.522], ["Tb", 0.1319, 0.1304, 0.8089], ["O", 0.5008, 0.4837, 0.4544], ["N", 0.5711, 0.3322, 0.8081], ["O", 0.2848, 0.0667, 0.6567], ["O", 0.3779, 0.8805, 0.9828], ["O", 0.5787, 0.7565, 0.6838], ["N", 0.5287, 0.9422, 0.6017], ["Tb", 0.7404, 0.7562, 0.9367], ["O", 0.9696, 0.2651, 0.5191], ["Tb", 0.7501, 0.2249, 0.8305], ["O", 0.7353, 0.5452, 0.9563], ["Tb", 0.6332, 0.1044, 0.5724], ["O", 0.1216, 0.628, 0.9841], ["La", 0.4962, 0.0918, 0.7702], ["O", 0.7054, 0.2124, 0.4442], ["N", 0.3617, 0.7479, 0.5288], ["La", 0.7533, 0.234, 0.6709], ["Tb", 0.4544, 0.7324, 0.8834], ["O", 0.4774, 0.2896, 0.9622], ["N", 0.3231, 0.0458, 0.8142], ["O", 0.6218, 0.6176, 0.5516], ["O", 0.7412, 0.0708, 0.5184], ["La", 0.2728, 0.501, 0.4661], ["La", 0.0195, 0.7726, 0.4749], ["O", 0.0185, 0.2105, 0.958], ["Tb", 0.9319, 0.3258, 0.7571], ["N", 0.5266, 0.6997, 0.9508], ["La", 0.0344, 0.435, 0.6637], ["O", 0.3379, 0.7377, 0.6251], ["O", 0.8503, 0.8751, 0.8847], ["Tb", 0.3095, 0.0073, 0.8814], ["O", 0.2201, 0.7237, 0.4445], ["N", 0.0426, 0.4109, 0.5958], ["O", 0.1705, 0.1662, 0.5728], ["O", 0.5195, 0.0183, 0.4454], ["N", 0.7743, 0.7602, 0.4588], ["O", 0.9291, 0.1711, 0.804], ["La", 0.2846, 0.8429, 0.795], ["O", 0.6207, 0.1305, 0.9905], ["Tb", 0.5408, 0.7124, 0.7495], ["Tb", 0.002, 0.4742, 0.5303], ["Tb", 0.0042, 0.8454, 0.8408], ["O", 0.5101, 0.76, 0.816], ["O", 0.2348, 0.05, 0.9517], ["N", 0.296, 0.2841, 0.451]]}, "structure_after_r2scan": {"lattice_angstrom": [[10.88, 0.0, 0.0], [0.0, 10.88, 0.0], [0.0, 0.0, 33.584]], "sites_fractional": [["Si", 0.0206, 0.0254, 0.4046], ["Si", 0.2321, 0.2268, 0.4079], ["Si", 0.9818, 0.473, 0.41], ["Si", 0.2672, 0.7666, 0.4003], ["Si", 0.4772, 0.9756, 0.3997], ["Si", 0.7707, 0.2703, 0.4031], ["Si", 0.5266, 0.5165, 0.4057], ["Si", 0.7426, 0.7264, 0.4093], ["Si", 0.1262, 0.3715, 0.3674], ["Si", 0.3718, 0.1262, 0.364], ["Si", 0.1214, 0.8772, 0.3639], ["Si", 0.377, 0.6179, 0.3649], ["Si", 0.6264, 0.3747, 0.3642], ["Si", 0.8783, 0.1272, 0.3636], ["Si", 0.6342, 0.8707, 0.3657], ["Si", 0.8815, 0.6205, 0.3677], ["Si", 0.0024, 0.2532, 0.3238], ["Si", 0.2492, 0.9998, 0.3232], ["Si", 0.9991, 0.7477, 0.3247], ["Si", 0.2471, 0.4968, 0.3248], ["Si", 0.4999, 0.2492, 0.3241], ["Si", 0.7511, 0.0013, 0.3242], ["Si", 0.5022, 0.7486, 0.3246], ["Si", 0.7525, 0.5025, 0.3244], ["Si", 0.125, 0.125, 0.2835], ["Si", 0.375, 0.375, 0.2835], ["Si", 0.125, 0.625, 0.2835], ["Si", 0.375, 0.875, 0.2835], ["Si", 0.625, 0.125, 0.2835], ["Si", 0.875, 0.375, 0.2835], ["Si", 0.625, 0.625, 0.2835], ["Si", 0.875, 0.875, 0.2835], ["Si", 0.0, 0.0, 0.243], ["Si", 0.25, 0.25, 0.243], ["Si", 0.0, 0.5, 0.243], ["Si", 0.25, 0.75, 0.243], ["Si", 0.5, 0.0, 0.243], ["Si", 0.75, 0.25, 0.243], ["Si", 0.5, 0.5, 0.243], ["Si", 0.75, 0.75, 0.243], ["Si", 0.125, 0.375, 0.2025], ["Si", 0.375, 0.125, 0.2025], ["Si", 0.125, 0.875, 0.2025], ["Si", 0.375, 0.625, 0.2025], ["Si", 0.625, 0.375, 0.2025], ["Si", 0.875, 0.125, 0.2025], ["Si", 0.625, 0.875, 0.2025], ["Si", 0.875, 0.625, 0.2025], ["Si", 0.0, 0.25, 0.162], ["Si", 0.25, 0.0, 0.162], ["Si", 0.0, 0.75, 0.162], ["Si", 0.25, 0.5, 0.162], ["Si", 0.5, 0.25, 0.162], ["Si", 0.75, 0.0, 0.162], ["Si", 0.5, 0.75, 0.162], ["Si", 0.75, 0.5, 0.162], ["Si", 0.125, 0.125, 0.1215], ["Si", 0.375, 0.375, 0.1215], ["Si", 0.125, 0.625, 0.1215], ["Si", 0.375, 0.875, 0.1215], ["Si", 0.625, 0.125, 0.1215], ["Si", 0.875, 0.375, 0.1215], ["Si", 0.625, 0.625, 0.1215], ["Si", 0.875, 0.875, 0.1215], ["Si", 0.002, 0.9971, 0.0799], ["Si", 0.2486, 0.2513, 0.0802], ["Si", 0.0017, 0.4984, 0.0809], ["Si", 0.2469, 0.7551, 0.0808], ["Si", 0.4984, 0.9983, 0.0812], ["Si", 0.7494, 0.2514, 0.0813], ["Si", 0.4957, 0.5049, 0.0807], ["Si", 0.7492, 0.7504, 0.0803], ["Si", 0.1264, 0.3758, 0.0382], ["Si", 0.3717, 0.1225, 0.0405], ["Si", 0.1277, 0.8782, 0.0366], ["Si", 0.3716, 0.6335, 0.0404], ["Si", 0.6279, 0.3861, 0.0415], ["Si", 0.8713, 0.1189, 0.0412], ["Si", 0.6136, 0.8654, 0.0397], ["Si", 0.8801, 0.628, 0.041], ["Si", 0.973, 0.2648, 0.0025], ["Si", 0.2743, 0.9833, 0.9949], ["Si", 0.0194, 0.7302, 0.9982], ["Si", 0.2324, 0.5311, 0.9992], ["Si", 0.5198, 0.2367, 0.0066], ["Si", 0.7183, 0.0141, 0.0038], ["Si", 0.473, 0.7633, 0.9938], ["Si", 0.7782, 0.4855, 0.0008], ["N", 0.6767, 0.0431, 0.8085], ["Tb", 0.7742, 0.2806, 0.5038], ["La", 0.2617, 0.3907, 0.7433], ["La", 0.6652, 0.5213, 0.8369], ["O", 0.7463, 0.9634, 0.9587], ["O", 0.3933, 0.5177, 0.5922], ["O", 0.222, 0.3416, 0.8149], ["O", 0.6519, 0.3539, 0.8971], ["Tb", 0.678, 0.8679, 0.8431], ["La", 0.8721, 0.3571, 0.9172], ["O", 0.0463, 0.6786, 0.535], ["O", 0.4119, 0.8856, 0.7423], ["O", 0.7542, 0.2838, 0.5759], ["O", 0.5198, 0.9413, 0.8907], ["Tb", 0.4206, 0.2243, 0.665], ["Tb", 0.0766, 0.4693, 0.8386], ["N", 0.8695, 0.3688, 0.9875], ["O", 0.6308, 0.6233, 0.4145], ["Tb", 0.4048, 0.3381, 0.8468], ["O", 0.9422, 0.9645, 0.4413], ["La", 0.9533, 0.0107, 0.9271], ["N", 0.3685, 0.0827, 0.5147], ["La", 0.8523, 0.0065, 0.7651], ["O", 0.0753, 0.9418, 0.7869], ["O", 0.4479, 0.5146, 0.8786], ["O", 0.8049, 0.4782, 0.5047], ["Tb", 0.2495, 0.3552, 0.5856], ["O", 0.8443, 0.4114, 0.7027], ["O", 0.6647, 0.6889, 0.882], ["O", 0.0399, 0.5253, 0.4516], ["O", 0.1432, 0.9342, 0.4954], ["O", 0.78, 0.0732, 0.6167], ["O", 0.4252, 0.255, 0.7308], ["Tb", 0.3347, 0.8967, 0.4851], ["O", 0.8889, 0.9859, 0.6953], ["Tb", 0.2273, 0.6506, 0.5649], ["O", 0.8402, 0.8148, 0.8021], ["Tb", 0.4934, 0.746, 0.5796], ["La", 0.5859, 0.417, 0.5778], ["O", 0.2773, 0.811, 0.8657], ["La", 0.9567, 0.2031, 0.5868], ["O", 0.3747, 0.8692, 0.4134], ["Tb", 0.472, 0.207, 0.474], ["O", 0.094, 0.0218, 0.8718], ["O", 0.0638, 0.4828, 0.7459], ["O", 0.1048, 0.2067, 0.7441], ["La", 0.2252, 0.282, 0.9396], ["N", 0.6891, 0.5805, 0.7688], ["La", 0.4121, 0.5506, 0.6608], ["O", 0.4245, 0.5508, 0.7339], ["N", 0.1252, 0.1231, 0.4219], ["O", 0.8079, 0.1572, 0.8971], ["La", 0.5955, 0.1301, 0.9174], ["O", 0.3753, 0.2021, 0.8937], ["O", 0.5799, 0.0695, 0.6832], ["La", 0.7356, 0.9798, 0.4589], ["La", 0.0904, 0.0824, 0.69], ["La", 0.1515, 0.1524, 0.4958], ["N", 0.2153, 0.4647, 0.5287], ["La", 0.8982, 0.6225, 0.7698], ["O", 0.3068, 0.4734, 0.9614], ["Tb", 0.3365, 0.0494, 0.5787], ["O", 0.4423, 0.2171, 0.596], ["O", 0.8722, 0.3705, 0.4212], ["N", 0.8801, 0.4329, 0.819], ["O", 0.9796, 0.2272, 0.6591], ["O", 0.946, 0.7867, 0.9603], ["La", 0.4106, 0.895, 0.67], ["La", 0.6133, 0.3975, 0.7403], ["La", 0.7115, 0.9158, 0.6545], ["N", 0.2642, 0.3883, 0.6668], ["O", 0.7608, 0.2116, 0.7426], ["Tb", 0.664, 0.5976, 0.4884], ["O", 0.0813, 0.3845, 0.8976], ["Tb", 0.5318, 0.4784, 0.9386], ["O", 0.5686, 0.3726, 0.6597], ["O", 0.0609, 0.6621, 0.8213], ["O", 0.5737, 0.3048, 0.5203], ["Tb", 0.1329, 0.1273, 0.8104], ["O", 0.4983, 0.4834, 0.4526], ["N", 0.57, 0.3268, 0.8082], ["O", 0.2809, 0.0628, 0.6559], ["O", 0.3764, 0.8779, 0.9826], ["O", 0.5743, 0.7546, 0.6846], ["N", 0.5339, 0.9373, 0.604], ["Tb", 0.7392, 0.7528, 0.9382], ["O", 0.9712, 0.2652, 0.5189], ["Tb", 0.7497, 0.2199, 0.8314], ["O", 0.7366, 0.542, 0.9566], ["Tb", 0.6294, 0.1046, 0.5726], ["O", 0.124, 0.6276, 0.9838], ["La", 0.4966, 0.0893, 0.7708], ["O", 0.7055, 0.2109, 0.443], ["N", 0.3594, 0.7661, 0.5333], ["La", 0.7571, 0.2263, 0.6728], ["Tb", 0.4518, 0.7267, 0.8852], ["O", 0.478, 0.286, 0.9627], ["N", 0.3245, 0.0413, 0.8155], ["O", 0.6225, 0.6176, 0.5512], ["O", 0.7325, 0.0714, 0.5179], ["La", 0.2698, 0.4983, 0.4655], ["La", 0.02, 0.7726, 0.4751], ["O", 0.0199, 0.2075, 0.9591], ["Tb", 0.9327, 0.3224, 0.7582], ["N", 0.5259, 0.6967, 0.9522], ["La", 0.0359, 0.4353, 0.6639], ["O", 0.3308, 0.7362, 0.6272], ["O", 0.8488, 0.8693, 0.8859], ["Tb", 0.3083, 0.0032, 0.8835], ["O", 0.2224, 0.7238, 0.4446], ["N", 0.0446, 0.4119, 0.596], ["O", 0.1696, 0.1637, 0.573], ["O", 0.5176, 0.0189, 0.4447], ["N", 0.7749, 0.7589, 0.4579], ["O", 0.9283, 0.166, 0.8046], ["La", 0.2845, 0.8404, 0.7967], ["O", 0.6208, 0.1282, 0.9917], ["Tb", 0.5396, 0.709, 0.7505], ["Tb", 0.0019, 0.4761, 0.5311], ["Tb", 0.005, 0.8421, 0.842], ["O", 0.508, 0.7553, 0.8175], ["O", 0.2307, 0.0453, 0.9528], ["N", 0.2932, 0.2843, 0.4506]]}, "definitions": "The barrier for holes is the channel's valence edge less the insulator's, and that for electrons is the insulator's conduction edge less the channel's. By our own rule, the glass's valence edge passes over one filled level for every 20 anions, which in oxides usually puts it 0.2 to 0.7 eV under the highest, and with nitrogen can put it further. Its conduction edge passes over up to as many empty levels that are spread over fewer than ten atoms.", "run_times": ["r²SCAN and HSE06 on the channel's crystal in our DFT code (8 atoms): 26 s on 16 vCPUs (Intel Xeon).", "melt, quench and vibrations of the glass with PET-MAD, 6 runs (95 atoms): 1,534 to 2,235 s each on 4 vCPUs (AMD EPYC).", "r²SCAN relaxation of the glass in our DFT code, 6 runs (95 atoms): 331 to 864 s each on 16 vCPUs (AMD EPYC, Intel Xeon).", "levels of the glass in our DFT code, once with HSE06 and twice with dielectric-dependent PBE0, 6 runs (95 atoms): 306 to 1,058 s each on 16 vCPUs (AMD EPYC, Intel Xeon).", "melt and quench of the insulator on the channel with PET-MAD, 10 runs (211 atoms): 550 to 1,166 s each on 16 vCPUs (AMD EPYC, Intel Xeon).", "r²SCAN relaxation of the stack in our DFT code, 10 runs (211 atoms): 179 to 381 s each on 16 vCPUs (AMD EPYC)."]}